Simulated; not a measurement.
{"formula": "Tl6Si2O7", "space_group": "P-3", "property": "large polarons", "method": {"name": "r²SCAN, by Fröhlich's model and Feynman's solution of it, from the band masses, the Born charges and the vibrations at Γ", "program": "dft", "known_error": "In our tests on six simple semiconductors and halides, the electrons' coupling lay within 20% of the value that follows from measurements in five (listed by Devreese, arXiv:cond-mat/0004497) and was half of it in CuCl (whose measured phonon we took from memory), and holes, edges of d or f bands and compounds of Pb, Bi or Po weren't tested."}, "notes": ["Spin–orbit coupling is left out. Where an edge is made of the levels of Tl, other than s levels, it can change that carrier's mass severalfold, and the other values change with the mass.", "Masses are in electron masses, at the polar phonons' energy from each band edge, and α is the Fröhlich coupling. The model leaves out short-range forces, which can trap a carrier whatever its α.", "Here k is in the reciprocal vectors of the cell that is given.", "The remaining notes are on the crystal's structure and ground state.", "The gap in r²SCAN is typically 20 to 30% too narrow, by our tests."], "caution": "Some of these results are doubtful; see the notes after them.", "values": {"electron_frohlich_coupling": 2.16, "electron_polaron_binding_meV": 68, "electron_polaron_mass_m_e": 0.67, "hole_frohlich_coupling": null, "hole_polaron_binding_meV": null, "hole_polaron_mass_m_e": null, "mean_longitudinal_polar_phonon_meV": 31}, "structure": {"cell": {"a": 9.735, "c": 7.924}, "sites": [["Tl", "6g", 0.0366, 0.3525, 0.1317], ["Tl", "6g", 0.0527, 0.3597, 0.6204], ["Si", "2d", "1/3", "2/3", 0.3333], ["Si", "2d", "1/3", "2/3", 0.9156], ["O", "2d", "1/3", "2/3", 0.1243], ["O", "6g", 0.1489, 0.5549, 0.3887], ["O", "6g", 0.1496, 0.5522, 0.8593]], "relaxed_in": "r²SCAN", "starting_structure": "a calculated one from the Materials Project"}, "ground_state": {"method": "r²SCAN", "program": "dft", "energy_above_hull_meV_per_atom": 0, "magnetic_order": "none"}, "notes_on_the_results": {"notes": ["ε∞ is 4.42 and ε₀ is 11.9, and 1/ε∞ − 1/ε₀, as a mean over directions, is 0.139. The longitudinal polar modes that screen most lie between 12 and 116 meV. One mean stands for them only roughly.", "Electrons, at Γ: the conductivity mass is 0.44, and α uses ⟨√m⟩² = 0.45. Summed over the polar modes, α is 2.16, and with a mean phonon of 31 meV the length √(ħ/2mω) is 16.6 Å. The polaron is bound by 68.0 meV, and its mass is 0.67.", "Holes, at a point near k = (0, 0, 0.32): the conductivity mass is 1.1, and α uses ⟨√m⟩² = 1.1. Summed over the polar modes, α is 3.44, and with a mean phonon of 30 meV the length √(ħ/2mω) is 10.6 Å. The polaron is bound by 110 meV, and its mass is 3.1. With the band's anisotropy, the coupling adds to the polaron's mass, to first order, as α = 4.44 would in a round band. By direction and band, the masses run from about 0.74 to 21 or more, so one mass stands for them only roughly. The band is no ellipsoid, and by a rough estimate its warping could change the polaron's mass by over a fifth. None of these numbers for the holes counts as a value, since in some directions their band turns back short of the energy at which its mass is fitted, so that the fitted masses jump from one direction to the next.", "Each band within 0.12 eV of an edge is calculated out to 0.4 Å⁻¹ from it, and interpolated smoothly between the calculated directions. The conductivity mass is from the carriers' mean squared speed in those bands, by Boltzmann's weights. Their kT is set to two fifths of the phonons' energy, so that a parabolic band's current would be carried at that energy.", "For the coupling and the range of masses, a band is taken as a parabola in each direction, which understates α and the polaron's mass where it flattens further out. Where it doesn't reach the phonons' energy, the parabola is fitted where it comes nearest to that, and is rough. In the coupling, a split-off band counts by its Boltzmann factor at 300 K, or is left out if it's over 0.04 eV away and flat in some direction. A polaron's mass is the conductivity mass times the factor that Feynman's whole solution gives for the ellipsoid that best fits its band.", "The lowest vibration at Γ, at 17 cm⁻¹, is too near zero to tell whether the crystal would distort."]}, "run_times": {"this_property": ["r²SCAN DFPT Γ-point phonons, permittivity and Born charges with their ground state (30 atoms, 36 k-points, further k-points of its own for the field's response): 5.2 min on 16 vCPUs (Intel Xeon).", "r²SCAN single point with band energies, 2 runs (30 atoms, 18 k-points): 49 s (bands at 134 k-points) and 54 s (bands at 77 k-points) on 16 vCPUs (Intel Xeon).", "r²SCAN single point with band energies (30 atoms, 18 k-points, bands at 1 k-point): 17 s on 4 vCPUs (Intel Xeon).", "r²SCAN single point with band energies (30 atoms, 18 k-points, bands at 169 k-points): 35 s on 16 vCPUs (Intel Xeon).", "Together these used 2.0 vCPU-hours."]}}